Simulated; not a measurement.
{"molecule": "CdI2", "what": "The cross section and rate for the ionisation of cadmium diiodide by electrons, with its polarisability, in the gas", "formula": "CdI2", "about": "Each species is calculated as one molecule in vacuum, in its lowest form found. Molecules are chosen to fill series, and some have never been made.", "series": ["The ions of MI2, in the gas", "The ions of CdX2, in the gas"], "method": {"structure": "The lowest form found of the neutral, a singlet, from starts that the learned potential OrbMol-v2 proposed. It was relaxed in ωB97X-D3(BJ), in PySCF.", "cross_section": "The binary-encounter-Bethe (BEB) model of Kim and Rudd (Phys. Rev. A 50, 3954), a formula with no fitted constant, on the binding and kinetic energies of Hartree–Fock orbitals from PySCF 2.15.1. Those are in def2-TZVP. The level with the largest share (67%) of the orbital that ωB97X-D3(BJ)'s ion lacks is moved to ωB97M-V's vertical ionisation energy, as is any that lies above that, and the others keep Hartree–Fock's energies, which are often too deep. The rates depend strongly on those levels, so they're rougher than the peak. It's the total over all the ions that a collision gives, but leaves out excitation followed by autoionisation. Orbitals of like energies are listed together. Atoms beyond Ne have that basis uncontracted, and SBKJC core potentials, after Huo and Kim (Chem. Phys. Lett. 319, 576). Ionisation from those cores is left out.", "on_G₀W₀'s_levels": "The same sum, on ωB97X-D3(BJ)'s orbitals in that basis, with their binding energies from PySCF's G₀W₀ (density-fitted, by analytic continuation), and with no level moved. Each estimates a band of the photoelectron spectrum, without spin–orbit coupling, though beyond about 20 eV a real band often breaks up into satellites. Levels that DFT puts deeper than 40 eV only keep DFT's energies, and are marked so. A level's make-up is Löwdin's, in the free atoms' orbitals.", "dipole_and_polarisability": "ωB97M-V without its VV10 term, in PySCF, with all electrons in x2c-TZVPPall and diffuse functions. The polarisability is the electronic part alone, from the dipole in small static fields."}, "checks_against_measurements": ["On 13 measured peak cross sections of main-group molecules (etchants, CO2 and halides of Si, Ga, Ge and Sn), BEB on Hartree–Fock's levels is off by a mean of 1.54 Å² (20.6%), and it misses the limits that were set beforehand (20% in values, 50% in their differences, and 85% of those with the right sign). Its mean signed error is -9.8%, and its largest is 3.71 Å². Its differences between related molecules are 38% off, and 10 of the 11 that are clearly not zero have the right sign. On those 13, BEB on G₀W₀'s levels is off by 22.7%, and misses the limits too. On 7 more (alcohols, oxides of nitrogen and C2H2), which are too few to judge, the two are off by 12.5% and 20.6%, or 16.1% and 19.5% with a rough value for SiMe4.", "The rates, and the cross sections away from the peak, aren't checked.", "On 240 measured photoelectron bands up to 20 eV, of 50 small closed-shell molecules with no metal (matched in order), G₀W₀ is off by a mean of 0.24 eV (1.6%) and at most 1.0 eV, which passes the limit of 3% that was set beforehand. On 58 measured first bands of closed shells, many with heavy atoms, G₀W₀ is off by a mean of 0.15 eV (1.3%) and at most 0.5 eV, which passes the limit of 3% that was set beforehand. Radicals' aren't checked.", "On 16 measured polarisabilities (of hydrides, halides, three metallocenes and OsO4), ωB97M-V is off by a mean of 0.31 Å³ (3.6%), which passes the limit of 6% that was set beforehand, as do its trends. It had no case like this one, so this counts as unchecked."], "vertical_ionisation_energy_eV": {"ωB97M-V": 9.58, "PBE0-D3(BJ)": 9.2, "r²SCAN-D4": 9.03, "B2GP-PLYP-D3(BJ)": 9.51, "CCSD(T)": 9.51}, "Hartree–Fock_orbitals_[binding_eV,kinetic_eV,electrons]": [[10.1, 14.6, 4, "moved to the ionisation energy"], [10.5, 12.3, 4], [11.2, 15.1, 2], [12.3, 16.9, 2], [21.7, 80.9, 2], [22.4, 107.3, 8], [24.0, 10.6, 2], [25.0, 32.4, 2], [87.2, 82.2, 6], [131.5, 55.0, 2]], "BEB_cross_section_Å²": {"10 eV": 0.182, "12 eV": 1.75, "15 eV": 4.67, "20 eV": 8.16, "30 eV": 12.0, "50 eV": 14.3, "70 eV": 14.2, "100 eV": 13.2, "200 eV": 9.91, "500 eV": 5.69, "1000 eV": 3.43}, "its_peak": {"eV": 57, "Å²": 14.4}, "BEB_rate_coefficient_for_Maxwellian_electrons_m³_per_s": {"kT = 2 eV": {"value": 8e-16, "with_the_methods'_highest_and_lowest_ionisation_energies": [8e-16, 1e-15]}, "kT = 3 eV": {"value": 5.7e-15, "with_the_methods'_highest_and_lowest_ionisation_energies": [5.7e-15, 6.6e-15]}, "kT = 5 eV": {"value": 3.1e-14, "with_the_methods'_highest_and_lowest_ionisation_energies": [3.1e-14, 3.4e-14]}, "kT = 10 eV": {"value": 1.3e-13, "with_the_methods'_highest_and_lowest_ionisation_energies": [1.3e-13, 1.4e-13]}}, "on_G₀W₀'s_levels": {"G₀W₀_levels_[binding_eV,kinetic_eV,electrons,make-up]": [[9.8, 15.5, 4, "99% I 5p"], [10.2, 12.6, 4, "98% I 5p"], [10.8, 15.4, 2, "96% I 5p"], [12.1, 18.8, 2, "60% I 5p, 31% Cd 5s"], [18.7, 90.3, 2, "81% Cd 4d"], [19.2, 105.7, 8, "100% Cd 4d"], [20.9, 10.8, 2, "99% I 5s"], [21.7, 20.2, 2, "77% I 5s"], [76.1, 82.6, 6, "100% Cd 4p", "DFT's"], [116.4, 55.8, 2, "100% Cd 4s", "DFT's"]], "BEB_cross_section_Å²": {"10 eV": 0.0668, "12 eV": 1.79, "15 eV": 4.74, "20 eV": 8.29, "30 eV": 12.6, "50 eV": 15.1, "70 eV": 15.1, "100 eV": 14.0, "200 eV": 10.6, "500 eV": 6.08, "1000 eV": 3.67}, "its_peak": {"eV": 58, "Å²": 15.2}, "BEB_rate_coefficient_for_Maxwellian_electrons_m³_per_s": {"kT = 2 eV": 8.1e-16, "kT = 3 eV": 5.8e-15, "kT = 5 eV": 3.2e-14, "kT = 10 eV": 1.4e-13}, "agreement": "Its first level, at 9.83 eV, is 1% below ωB97M-V's vertical ionisation energy without its spin–orbit shift. Its peak is 6% above that on Hartree–Fock's levels, and its rate at kT = 3 eV is 1% above theirs."}, "in_ωB97M-V": {"dipole_moment_D": 0.01, "mean_polarisability_Å³": 15.7}, "atoms_in_ωB97X-D3(BJ)_Å": "Cd 0.000 0.000 0.000; I -1.405 -2.078 -0.496; I 1.409 2.078 0.485", "run_times": ["ωB97X-D3(BJ) relaxations of a neutral species, with its vibrations, and its single points in four functionals and with spin–orbit coupling, and its ions at that structure, its Hartree–Fock orbitals and its dipole in small fields, in PySCF (3 atoms): 461 s on 4 vCPUs (AMD EPYC).", "ωB97X-D3(BJ) single points of a neutral and its cation, with the neutral's Hartree–Fock orbitals and G0W0 levels, in PySCF (3 atoms): 48 s on 4 vCPUs (AMD EPYC)."]}